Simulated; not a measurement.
{"formula": "La4BiSb2N2", "space_group": "C2/m", "property": "optical response and colour of a metal", "method": {"name": "r²SCAN+rVV10", "program": "dft", "known_error": "In our tests on 21 metals, its reflectance near 633 nm missed the measured one by 4 percentage points in the median, but by 19 to 28 in copper, TiN and AuAl₂, and in an earlier test by 38 in VN."}, "notes": ["The spectrum is that of independent particles, without local fields or spin–orbit coupling. The free electrons' damping isn't calculated, but taken as 0.1 eV. The transitions between bands are smeared by 0.1 eV, and their lifetimes, which would smooth peaks and dips, are left out.", "A reflectance is a flat surface's at normal incidence, and the colour is that of its mirror reflection in daylight. They and ε are means over polarisations. The film is free-standing and has that mean ε, and the sunlight is AM1.5G. The sphere is far smaller than the wavelength, and a value for a range is a mean over photon energy. The dip is the lowest clear local minimum from 390 to 750 nm, and its place is only rough.", "The lowest plasmon is taken as the first energy at which ε₁ rises through zero with an ε₂ under 2, or under 5 if that zero is sharp. The strongest peak of energy loss can lie far higher. Over 8 eV ε₁ often grazes zero, so the plasmon can be many eV wide, and another zero could have counted. Its energy hasn't been tested against measurement."], "structure": {"cell": {"a": 17.94, "b": 4.098, "c": 7.549, "beta": 113.26}, "sites": [["La", "4i", 0.2234, 0, 0.2757], ["La", "4i", 0.4416, 0, 0.6272], ["Bi", "2a", 0, 0, 0], ["Sb", "4i", 0.1192, 0, 0.7691], ["N", "4i", 0.3176, 0, 0.6153]], "relaxed_in": "r²SCAN+rVV10", "starting_structure": "a calculated one from the Alexandria database"}, "values": {"unscreened_plasma_energy_of_free_electrons_eV": 2.25, "least_unscreened_plasma_energy_over_polarisations_eV": 0.31, "polarisation_of_plasmon_and_onset": "in the direction in which the crystal conducts best", "lowest_plasmon_eV": 12.17, "interband_onset_eV": null, "reflectance_percent": {"450 nm": 36, "550 nm": 39, "633 nm": 39, "650 nm": 39}, "permittivity_at_633_nm": {"ε1": 12, "ε2": 16}, "dip_in_reflectance": {"wavelength_nm": 440, "reflectance_percent": 36}, "interband_ε2": {"0.5 eV": 8.3, "0.75 eV": 2.6, "1 eV": 4.2, "1.25 eV": 4.4, "1.5 eV": 5.5, "2 eV": 16, "3 eV": 11, "5 eV": 8.2}, "colour_CIELAB": {"L*": 69, "a*": -3, "b*": 3, "C*": 4}, "sunlight_absorbed_by_an_opaque_piece_percent": 60, "daylight_through_a_10_nm_film_percent": 33, "width_of_hyperbolic_range_eV": 0.53, "absorption_of_a_small_sphere_in_water_um2_per_um3": {"400 to 700 nm": 11, "700 to 1350 nm": 6.1}, "mean_interband_ε2_from_800_to_2500_nm": 4.3}, "ground_state": {"method": "r²SCAN+rVV10", "program": "dft", "energy_above_hull_meV_per_atom": 89, "magnetic_order": "none"}, "notes_on_the_results": {"notes": ["The free electrons' plasma energy is 2.25 eV (3.8 along b, 0.9 at 5° from c and 0.3 nearly perpendicular to the bc plane). The plasmon is given for light polarised in the direction in which the crystal conducts best. That polarisation's ε₁ first rises through zero at 1.34 eV, but with an ε₂ of 5.5 that is too damped to count as a plasmon. The lowest zero that is sharp, or has little loss, is the plasmon at 12.17 eV.", "Up to 8 eV, the mean ε₂ of the transitions between bands has local peaks of 16 at 2.0 eV and 12 at 3.6 eV. For light polarised in the direction in which the crystal conducts best, the ε₂ of the transitions between bands is already over 1 at 0.3 eV, the lowest energy that is looked at, so no onset is given. A clear window, in which it stays under 1 just above the plasmon, is looked for only where the plasmon lies under 5 eV.", "At 633 nm, by axis, ε is 3.8 + 4.2i along b, 11 + 16i nearly perpendicular to the ab plane and 21 + 28i at 4° from a. Depending on the polarisation, the reflectance runs from 21 to 59%, a contrast of 37 points by the unrounded values.", "Between 0.5 and 5 eV, a small sphere of it in water absorbs with its most prominent peak at 1.20 eV, where its cross-section for each volume is 7.7 μm² per μm³ and ε is −2.2 + 5.8i for the polarisation that absorbs most. By 5 eV that cross-section has risen further, to 58. The sphere's plasmon needs ε₁ near −3.5 and a small ε₂.", "From 0.3 eV, the lowest energy that is looked at, to 0.83 eV the crystal is hyperbolic: ε₁ is negative for one polarisation and positive for another, and in both larger in size than ε₂. The loss matters least at 0.68 eV, where ε is −23 + 8.7i along b and 14 + 2.7i at 6° from a. Its upper end is set by the negative ε₁, and just beyond it ε is −7.0 + 7.8i along b.", "Its free electrons move almost only along one direction. Such a metal often opens a gap by a Peierls distortion, which needs a larger cell or less symmetry than the relaxation allows. r²SCAN+rVV10 misplaces the f levels of La, so the transitions from or to them are unreliable."]}, "run_times": {"this_property": ["r²SCAN+rVV10 single point with independent-particle optics (9 atoms, 288 k-points, 168 bands, k·p interpolation between the k-points): 73 s on 16 vCPUs (AMD EPYC)."]}}